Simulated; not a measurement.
{"formula": "EuS", "space_group": "Fm-3m", "property": "relaxed structure and ground state", "method": {"name": "vdW-DF2", "program": "VASP 6.6.1", "in_general": "The crystal is relaxed with density functional theory in VASP, a plane-wave PAW code, using vdW-DF2, a nonlocal van der Waals functional, with spin. DFT starts from a learned potential's guess (PET-MAD or PET-OMat) where that lies near the starting structure, and from the starting structure too where the guess goes far. A few collinear magnetic orders are tried wherever a moment survives, and the relaxation keeps the starting symmetry unless such an order lowers it. All this is at 0 K, for perfectly ordered crystals, without zero-point energy, spin–orbit coupling or a Hubbard U. VASP gives the energies, forces and stresses, and our own optimiser moves the atoms and the cell, with the stress corrected for the finite cutoff.", "caveats": ["The ground state's runs didn't search the filling of the open d or f shell, so a state of lower energy, perhaps with a gap, may have been missed."]}, "caution": "Some of these results are doubtful; see the notes after them.", "structure": {"cell": {"a": 6.018}, "sites": [["Eu", "4a", 0, 0, 0], ["S", "4b", 0.5, 0.5, 0.5]], "relaxed_in": "vdW-DF2", "starting_structure": "a measured one from the Crystallography Open Database", "before_relaxation": {"space_group": "Fm-3m", "cell": {"a": 5.969}, "sites": [["Eu", "4a", 0, 0, 0], ["S", "4b", 0.5, 0.5, 0.5]]}}, "values": {"volume_Å3_per_atom": 27.24, "density_g_per_cm3": 5.61, "formation_energy_eV_per_atom": -2.327, "band_gap_eV": 0.0, "magnetic_order": "ferromagnetic", "net_spin_moment_μB_per_formula_unit": 6.99, "largest_atomic_spin_moment_μB": 6.78}, "measured": ["Measured at an unlisted temperature: a = 5.969 Å (Nowacki, Zeitschrift für Kristallographie, 1938; COD 8104348). Cells that old were often given in kX units, and so may be 0.2% too short. The relaxed volume is 2.5% larger."], "notes_on_the_results": {"notes": ["Relaxed EuS: space group Fm-3m, 2 atoms in the primitive cell, 27.24 Å³ per atom, 5.61 g/cm³", "Neighbours: Eu has 6 S at 3.01 Å [EuS₆ octahedron]. S has 6 Eu at 3.01 Å.", "Formation energy: −2.327 eV per atom, from bcc Eu (space group Im-3m, antiferromagnetic in vdW-DF2) and orthorhombic S₈ (space group Fddd).", "Magnetism: ferromagnetic, with a net moment of 6.99 μB per formula unit (μ₀M = 1.495 T). The pairs that S bridges at over 140° are Eu–S–Eu at 6.02 Å (180°). The moments within atomic spheres, whose radii are about 0.4 of each atom's shortest bond and so grow with it, are Eu 6.78, S −0.04 μB.", "This is the lowest state found from five collinear starts. On the structure relaxed from parallel spins, rougher runs with fewer k-points give the states these energies in meV per Eu, by the share of Eu–Eu pairs that are opposed: parallel, 0; 1/4 at 4.26 Å and half at 6.02 Å, +9.5; 2/3 at 4.26 Å and none at 6.02 Å, +15.7; half at 4.26 Å and all at 6.02 Å, +19.5. With each relaxed and with the full k-points, the best other state of short period lies 15.5 meV per Eu higher. An order that turns over less often, as with two layers up and two down, or unevenly, as with one spin in four, lies closer to parallel spins, at +9.1 meV per Eu with the full k-points, but isn't counted as the best other state. The list leaves out further states, from +20 up.", "Band gap (vdW-DF2): none, as the valence and conduction bands overlap, by at least 0.19 eV. The density of states at the Fermi level, averaged over about 0.1 eV, is 0.47 per eV per atom. Its spin polarisation is 82%, in favour of the majority spin. It isn't a half-metal: the minority spin has a gap of 2.53 eV, but the Fermi level lies 0.15 eV above it. But vdW-DF2 puts europium's filled 4f states too high, which often closes a gap, and makes what is said of the two spins unreliable. The electrons here nearly fill whole bands, so the real crystal may well be a semiconductor."], "on_the_method": {"caveats": ["The density of states at the Fermi level, averaged over about 0.1 eV, is 0.47 per eV per atom. Its spin polarisation is 82%, in favour of the majority spin. It isn't a half-metal: the minority spin has a gap of 2.53 eV, but the Fermi level lies 0.15 eV above it. But vdW-DF2 puts europium's filled 4f states too high, which often closes a gap, and makes what is said of the two spins unreliable."]}}, "run_times": {"this_calculation": ["VASP, vdW-DF2 single point, 8 runs (spin-polarised): from 19 s (2 atoms, 5×5×5 k-mesh, light settings) to 6.9 min (8 atoms, 1,024 k-points) on 16 vCPUs, summing to 17 min.", "The learned potential PET-OMat, finite-difference Hessian to precondition DFT's relaxation, 4 runs: from 6 s to 7 s (both of those: 2 atoms) on 4 vCPUs (AMD EPYC), summing to 26 s.", "VASP, vdW-DF2 relaxation, 4 runs (spin-polarised): from 65 s (2 atoms, 1,024 k-points, 3 steps) to 12 min (4 atoms, 2,048 k-points, 4 steps) on 16 vCPUs (AMD EPYC), summing to 18 min.", "VASP, vdW-DF2 single point with band energies (2 atoms, 16×16×16 k-mesh, bands at 89 k-points, spin-polarised): 92 s on 16 vCPUs (Intel Xeon).", "Together these used 9.7 vCPU-hours."]}}